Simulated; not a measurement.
{"formula": "C12H10Cl2N6O8", "space_group": "P-1", "property": "relaxed structure and formation energy", "method": {"name": "r²SCAN+rVV10", "program": "dft", "known_error": "On molecular and organic crystals with hydrogen in our tests, none with a Hubbard U, it put 14 formation energies 0.1 eV per atom below their measured enthalpies, and made volumes 5% too small, on average. Its competing phases and elements may have used any of our builds. Put on one zero, their energies agreed within 0.13 meV per atom in nine of ten, but about one magnetic run in fifty ended in another state."}, "notes": ["The hull is built from a list of measured and predicted phases of these elements, in the same method. Most of those were relaxed by a learned potential and then loosely by DFT, which in a few left the potential's cell as it was.", "The formation energy leaves out zero-point energy, which matters with so much hydrogen, and in our tests those of compounds rich in N–H bonds lay 0.06 to 0.19 eV per atom below their measured enthalpies.", "The cohesive energy is relative to free atoms, and not to free molecules.", "An organic compound can lie far above the hull and still keep, since its bonds change only over high barriers.", "The groups are judged by their atoms' distances, and leave out bonds to metals.", "A label such as C1 counts that element's sites, in the structure's order.", "The formation energy is relative to graphite, H₂ molecules, O₂ molecules, N₂ molecules and Cl₂ molecules.", "Our list of phases has no other structure of this formula, so none was compared."], "caution": "Some of these results are doubtful; see the notes after them.", "values": {"formation_energy_eV_per_atom": -0.006, "energy_above_hull_meV_per_atom": 697, "cohesive_energy_eV_per_atom": 4.48, "band_gap_eV": 1.67, "gap_is_direct": false, "least_direct_gap_eV": 1.69, "density_g_per_cm3": 1.85, "volume_Å3_per_atom": 10.34, "magnetic_order": "none", "covalent_groups_of_non_metals_per_formula_unit": {"C12H10N6": 1, "ClO4": 2}, "dimensions_of_bonding": 0, "is_polar": false, "nearest_neighbours_Å": {"H–N": 1.04, "C–H": 1.08, "N–N": 1.31, "C–N": 1.33, "O–Cl": 1.44}, "neighbours": {"C1, C3 and C5": "1 H at 1.08 Å and 2 C at 1.38 to 1.39 Å (C–C–C 119 to 120°)", "C2": "1 H at 1.08 Å, 1 N at 1.33 Å and 1 C at 1.38 Å (N–C–C 120°)", "C4": "1 N at 1.35 Å and 2 C at 1.38 and 1.46 Å", "C6": "2 N at 1.34 Å and 1 C at 1.46 Å", "H1": "1 N at 1.04 Å, facing 1 O at 1.78 Å (N–H···O 160°)", "H2, H3, H4 and H5": "1 C at 1.08 Å", "O1, O2, O3 and O4": "1 Cl at 1.44 to 1.46 Å", "N1": "1 H at 1.04 Å and 2 C at 1.33 and 1.35 Å (C–N–C 123°)", "N2 and N3": "1 N at 1.31 Å and 1 C at 1.34 Å (N–N–C 117 to 118°)", "Cl": "4 O (1 at 1.44, 2 at 1.45 and 1 at 1.46 Å)"}, "lowest_mixture_of_other_formulas": [{"formula": "NH4Cl", "space_group": "P-43m", "share_of_atoms": 0.316, "formation_energy_eV_per_atom": -0.706, "structure_is_from": "the Materials Project"}, {"formula": "CO2", "space_group": "Pa-3", "share_of_atoms": 0.237, "formation_energy_eV_per_atom": -1.384, "structure_is_from": "the Materials Project"}, {"formula": "C3H3O3N3", "space_group": "C2/c", "share_of_atoms": 0.21, "formation_energy_eV_per_atom": -0.711, "structure_is_from": "the Materials Project"}, {"formula": "C", "share_of_atoms": 0.184}, {"formula": "N2", "space_group": "P4_2/mnm", "share_of_atoms": 0.053, "formation_energy_eV_per_atom": -0.047, "structure_is_from": "the Materials Project"}], "energy_above_that_mixture_meV_per_atom": 697}, "measured": ["Measured at an unlisted temperature: a = 5.659 Å, b = 8.555 Å, c = 8.707 Å, α = 87.45°, β = 85.36° and γ = 85.00° (Liu et al., Acta Crystallographica E, 2001; COD 2200202). The relaxed volume is 6.1% smaller. In the measured cell, the relaxed fractional coordinates put every atom but H within 0.18 Å of its measured place, and every H within 0.27 Å. A measured place of H is often rough, above all where it was found with X-rays, which hardly see H and put it too near the atom that it is bonded to. One Cl atom's 4 nearest O in the measured crystal lie at a mean of 1.42 Å, and in the relaxed one the same atoms lie at a mean of 1.45 Å. Either the calculation or the measurement may be at fault, since published coordinates are often much less sure than the cell.", "Measured: volume 11.01 Å³/atom (293 K, diffraction)."], "structure": {"cell": {"a": 5.406, "b": 8.479, "c": 8.635, "alpha": 86.99, "beta": 87.43, "gamma": 84.06}, "sites": [["C", "2i", 0.0793, 0.3971, 0.164], ["C", "2i", 0.1086, 0.2339, 0.1551], ["C", "2i", 0.1184, 0.5332, 0.7468], ["C", "2i", 0.2347, 0.7914, 0.6713], ["C", "2i", 0.2786, 0.6284, 0.6646], ["C", "2i", 0.3779, 0.9025, 0.5792], ["H", "2i", 0.0202, 0.9763, 0.7737], ["H", "2i", 0.1475, 0.4053, 0.7402], ["H", "2i", 0.2101, 0.4666, 0.1001], ["H", "2i", 0.2525, 0.1708, 0.0847], ["H", "2i", 0.4342, 0.5789, 0.5941], ["O", "2i", 0.0656, 0.8371, 0.1445], ["O", "2i", 0.3492, 0.6823, 0.3058], ["O", "2i", 0.421, 0.6925, 0.0331], ["O", "2i", 0.4654, 0.9185, 0.1763], ["N", "2i", 0.0456, 0.8546, 0.7628], ["N", "2i", 0.263, 0.0478, 0.5476], ["N", "2i", 0.3889, 0.1488, 0.4662], ["Cl", "2i", 0.3282, 0.7819, 0.1652]], "relaxed_in": "r²SCAN+rVV10", "before_relaxation": {"source": "a measured one from the Crystallography Open Database", "space_group": "P-1", "cell": {"a": 5.659, "b": 8.555, "c": 8.707, "alpha": 87.45, "beta": 85.36, "gamma": 85}, "sites": [["C", "2i", 0.0803, 0.3864, 0.1641], ["C", "2i", 0.1079, 0.2266, 0.1584], ["C", "2i", 0.1095, 0.5439, 0.7488], ["C", "2i", 0.2289, 0.7961, 0.6694], ["C", "2i", 0.2679, 0.6365, 0.6654], ["C", "2i", 0.3753, 0.9054, 0.5783], ["H", "2i", 0.0227, 0.9603, 0.7625], ["H", "2i", 0.132, 0.4351, 0.7457], ["H", "2i", 0.1892, 0.4474, 0.1095], ["H", "2i", 0.2325, 0.1782, 0.0968], ["H", "2i", 0.3989, 0.5904, 0.6076], ["O", "2i", 0.0891, 0.8314, 0.1558], ["O", "2i", 0.3565, 0.6799, 0.298], ["O", "2i", 0.416, 0.6978, 0.0322], ["O", "2i", 0.4687, 0.9133, 0.1779], ["N", "2i", 0.0438, 0.8597, 0.7588], ["N", "2i", 0.2693, 0.0464, 0.5429], ["N", "2i", 0.3992, 0.1453, 0.4613], ["Cl", "2i", 0.3374, 0.7803, 0.1657]]}}, "notes_on_the_results": {"notes": ["DFT reaches this structure both by itself and after a learned potential has taken the relaxation's first steps. No distortion of lower symmetry was looked for, except any that an order of spins or orbitals brings, so the crystal may be unstable against one.", "Its volume ends 6% smaller than in the measured structure from which it began. The calculation leaves out thermal and zero-point expansion.", "The strongest bonds, judged by their lengths, form separate C₁₂H₁₀N₆ and ClO₄ groups, and the shortest contact between those is H–O at 1.78 Å. Between atoms other than H it is O–N at 2.77 Å.", "No moments survive from a start with parallel spins.", "The band gap is indirect, from the zone-boundary point k = (0.5, 0, 0) to the zone-boundary point k = (0.5, 0, 0.5). The least direct gap lies at the zone-boundary point k = (0.5, 0, 0.5). Here k is in the reciprocal axes of the conventional cell.", "In our tests on crystals of molecules, so narrow a gap in r²SCAN+rVV10 was typically 25 to 40% narrower than HSE06's, which may itself be too narrow."]}, "run_times": {"relaxation_and_ground_state": ["The learned potential PET-MAD, first guess at the structure, which DFT may not use (38 atoms): 35 s on 4 vCPUs (AMD EPYC).", "r²SCAN+rVV10 single point, 2 runs (38 atoms, 24 k-points, spin-polarised): 10 to 13 s each on 16 vCPUs (AMD EPYC).", "r²SCAN+rVV10 relaxation, 5 runs (38 atoms): from 11 s (24 k-points, 2 steps) to 25 s (24 k-points, 13 steps) on 16 vCPUs (AMD EPYC), summing to 87 s.", "r²SCAN+rVV10 single point with band energies, 2 runs (38 atoms, 24 k-points): 11 s (bands at 31 k-points) and 13 s (bands at 108 k-points) on 16 vCPUs (AMD EPYC).", "Together these used 38 vCPU-minutes."]}}